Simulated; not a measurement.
{"formula": "Ca4GeN4", "space_group": "P2_1/c", "property": "point defect", "of": {"defect": "Ge vacancy"}, "method": {"name": "r²SCAN supercell at one k-point, searched from several starting structures in PBEsol, corrected for its size, and set against HSE06's band edges", "program": "VASP 6.6.1, with our DFT code for the band edges and the permittivity, and pydefect 0.10.1 for the correction"}, "notes": ["Charges from +4 to −4 were calculated, in a supercell of 72 atoms whose images lie 11.0 Å apart. There, at one mean-value k-point, away from Γ, VASP relaxed 76 defect structures with PBEsol, and then, with r²SCAN, the best at each charge that the defect held. A relaxation stops, often at its first step in the second functional, once it is predicted to gain under 4 meV more in the first or 8 meV in the second, and that gain is counted. One that runs out of steps may have up to 50 meV left. The size correction (after Kumagai and Oba) uses a static permittivity of 13.9 to 17.0 by axis.", "The remaining notes are on the crystal's structure and ground state.", "The gap in r²SCAN is typically 20 to 30% too narrow, by our tests."], "caution": "Some of these results are doubtful; see the notes after them.", "structure": {"cell": {"a": 9.232, "b": 6.027, "c": 11.107, "beta": 116.35}, "sites": [["Ca", "4e", 0.0476, 0.0766, 0.3793], ["Ca", "4e", 0.155, 0.0837, 0.1547], ["Ca", "4e", 0.3533, 0.656, 0.2303], ["Ca", "4e", 0.4222, 0.2443, 0.4557], ["Ge", "4e", 0.2304, 0.6405, 0.4473], ["N", "4e", 0.0884, 0.7466, 0.5144], ["N", "4e", 0.1643, 0.0846, 0.8135], ["N", "4e", 0.3024, 0.612, 0.8839], ["N", "4e", 0.4036, 0.5188, 0.6096]], "relaxed_in": "r²SCAN", "starting_structure": "a measured one from the Crystallography Open Database"}, "values": {"host_band_gap_eV": 2.46, "stable_charges": null, "transition_levels": [{"charges": "+4/+3", "above_valence_band_eV": 0.6, "below_conduction_band_eV": 1.85}, {"charges": "+3/+2", "above_valence_band_eV": 0.89, "below_conduction_band_eV": 1.57}, {"charges": "+2/+1", "above_valence_band_eV": 1.48, "below_conduction_band_eV": 0.97}, {"charges": "+1/0", "above_valence_band_eV": null, "below_conduction_band_eV": null}, {"charges": "0/-1", "above_valence_band_eV": null, "below_conduction_band_eV": null}, {"charges": "-1/-2", "above_valence_band_eV": 2.27, "below_conduction_band_eV": 0.18}], "formation_energy_with_fermi_level_at_valence_band_top_eV": {"+4": -0.47, "+3": 0.14, "+2": 1.03, "+1": 2.51, "0": null, "-1": 5.96, "-2": 8.24, "-3": 11.02, "-4": 13.51}, "formation_energy_with_fermi_level_in_mid_gap_eV": 3.48, "growth_for_these_energies": {"favours_the_defect": "most", "chemical_potentials_from_elements_at_0_K_eV": {"Ge": -1.2}, "in_equilibrium_with": ["N₂ gas at 1000 K and 1 bar", "solid Ca₇GeN₆ from the Materials Project"]}, "opposite_growth": {"chemical_potentials_from_elements_at_0_K_eV": {"Ge": -0.84}, "in_equilibrium_with": ["solid Ca₃GeN₃ from OQMD"], "adds_to_formation_energy_eV": 0.36}, "unpaired_electrons": {"+4": 0, "+3": 1, "+2": 0, "+1": 1, "0": 0, "-1": 1, "-2": 0}}, "ground_state": {"method": "r²SCAN", "program": "our DFT code", "energy_above_hull_meV_per_atom": 0, "magnetic_order": "none"}, "notes_on_the_results": {"notes": ["Aligned by the mean electrostatic potential, HSE06's valence-band top lies 0.52 eV below r²SCAN's, and its conduction-band bottom 0.10 eV above r²SCAN's, whose gap is 1.84 eV with the supercell's settings. Unless it is said below, a deep level stays put while those edges move, so its depth changes by that edge's shift.", "At a charge of −2, one Ca atom nearby moves 2.5 Å, into the empty site, and then has 4 N at 2.27 to 2.49 Å, and two N have formed a bond of 1.42 Å. At a charge of −1, with one unpaired electron and 83% of the atoms' spin on two N, one Ca atom nearby moves 2.3 Å towards the site, and then has 4 N at 2.25 to 2.52 Å, and two N have formed a bond of 1.34 Å. At a charge of +1, with one unpaired electron and 66% of the atoms' spin on five Ca and two N, one N atom nearby moves 2.3 Å, into the empty site, and then has 2 N at 1.32 to 1.34 Å. At a charge of +2, one N atom nearby moves 2.2 Å, into the empty site, and then has 2 N at 1.31 to 1.34 Å. At a charge of +3, with one unpaired electron and 57% of the atoms' spin on five Ca and two N, one N atom nearby moves 2.5 Å, into the empty site, and then has 2 N at 1.37 Å, while one other N atom moves 1.7 Å towards the site, and 4 atoms have between them formed 3 N–N bonds of 1.36 Å.", "At a charge of −4 it or the atoms near it can rearrange, but the best such structure that was found misses being stable by 0.36 eV where it comes nearest: its 4 nearest N (at first 1.88 to 1.95 Å away) move about 0.35 Å outwards.", "The following capture's numbers are only for information, and aren't settled, since the energy of one of its two charges isn't. At a charge of −1 the defect can capture a hole from the valence-band top, which frees 1.32 eV. The atoms then move, by 1.9 amu^½ Å in mass-weighted distance, and give 0.50 eV to phonons, so the emission peaks at 0.81 eV. Of that relaxation, 0.21 eV is the correction for the cell's size, mostly for the ions' polarisation beyond it. The motion and its forces are only those within the cell. By the forces that set off that motion, the phonons' mean energy is 68 meV, and so the Huang–Rhys factor is 7.4. That makes the band 0.44 eV wide at half its height in the cold, and 0.47 eV at 300 K. The two states' parabolas cross 0.33 eV up, which is the classical barrier to capture without light. Any error in HSE06's gap passes into these energies. This capture is at the level (0/−1), 1.32 eV above the valence-band top and 1.14 eV below the conduction-band bottom. That isn't among the levels above, since the state at a charge of 0 misses being stable by 0.41 eV where it comes nearest. In that state, one Ca atom nearby moves 2.2 Å towards the site, and then has 5 N at 2.23 to 2.69 Å, and two N have formed a bond of 1.28 Å.", "At a charge of −2 or above, the vacancy's holes can bond the anions around it in many ways. So further starting structures brought those anions together, or moved one towards the empty site. The most promising new structures, if any, were also relaxed in r²SCAN, and count where it finds them clearly lower. A still lower one isn't ruled out. That near the conduction-band bottom, and at so high a charge, (−1/−2) may not lie in the gap at all, given the error of the correction for the cell's size.", "The closed shell at a charge of 0 came out unstable beside a stable open one, from whose structure it wasn't started. So a lower form or spin of it may have been missed, and its energy and levels aren't settled. With the Fermi level at the conduction-band bottom, Ca on Ge's site and a distant vacancy of Ca together cost 0.7 eV less, so there this vacancy may turn into such a pair.", "These numbers aren't settled, and are only for information. The charges that came out stable are +4, +3, +2, +1, −1 and −2. With the Fermi level at the valence-band top, the formation energy came out at 4.64 eV at a charge of 0. Counted from the valence-band top, the runs put the level (+1/−1) at 1.73 eV.", "N₂ is taken as no richer than at 1000 K and 1 bar, and all else is at 0 K. With the Fermi level less than 0.12 eV above the valence-band top its energy is below zero, so it would form until it had pushed the Fermi level back.", "The size correction reaches 2.8 eV, so the energy at a charge of +4, −3 and −4 is less sure. Its structure at a charge of +4 isn't described here, and may differ by bonds that are broken or made. At a charge of −2 it has in effect become Ca on Ge's site beside a vacancy of Ca. No barrier to that change was calculated, so a plain vacancy may persist, with other levels. Only the nearest neighbours are listed, so longer bonds may be left out. HSE06 often makes so wide a gap too narrow, by a few tenths of an eV or, in the widest, by over 2 eV, so levels may lie further from one edge or both than is given, and one just inside the true gap may be missed. The edges' error also passes into the formation energies of charged states, and of those with a shallow or localised carrier."], "on_the_method": {"known_error": "This sort of defect wasn't checked systematically, but donors' levels deeper than 0.1 eV were 0.4 eV from measured ones on average, and anion vacancies' 0.6 eV; formation energies were 0.5 eV off for Schottky and Frenkel pairs, nearly all in halides, and a like calculation of neutral oxygen vacancies was 0.8 eV off."}}, "run_times": {"this_property": ["Our DFT code, r²SCAN single point (36 atoms, 16 k-points): 25 s on 4 vCPUs (Intel Xeon 6975P-C).", "Our DFT code, HSE06 single point (36 atoms, 16 k-points): 2.5 min on 32 vCPUs (Intel Xeon).", "Our DFT code, r²SCAN single point with band energies (36 atoms, 50 k-points, bands at 4 k-points): 47 s on 4 vCPUs (Intel Xeon 6975P-C).", "Our DFT code, r²SCAN DFPT Γ-point phonons, permittivity and Born charges with their ground state (36 atoms, 36 k-points, further k-points of its own for the field's response): 10 s on one H100 GPU.", "pydefect, finite-size charge corrections, 73 runs: 1 to 3 s each on 4 vCPUs, summing to 2.5 min.", "Its runs, timed or not, include those on the perfect crystal, and any on an element, but not those behind its hull of competing phases."]}}